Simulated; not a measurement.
{"formula": "Sc5Sb3", "space_group": "Pnma", "property": "Mössbauer parameters", "of": {"nucleus": "121Sb"}, "method": {"name": "r²SCAN", "program": "dft", "known_error": "In our tests its isomer shifts missed 16 measured ones by 0.5 mm/s on average, and its quadrupole couplings missed 83 measured ones of various elements, three of them Sb's, by 10% in the median."}, "notes": ["The parameters are for atoms at rest. Velocities are for the γ ray of 37.13 keV. The coupling is eQVzz, for the ground level's tabulated quadrupole moment Q of −543 mb (Stone, IAEA, INDC(NDS)-0833, 2021). A site's number counts its element's sites in the structure's order.", "The hyperfine field rests on the calculated magnetic order, leaves out its orbital and dipolar parts, and isn't given as a value. At Sb in Pd₂MnSb it was 15% too large (Phys. Rev. C 13, OSTI 7362589).", "The isomer shift is against InSb, from the density at the nucleus by a straight line that is fitted to the measured shifts of 16 sites. In our tests that line put InSb itself at +0.47 mm/s, and not at zero. How well it ranks similar crystals hasn't been tested.", "Spin–orbit coupling is left out, which can move the gradients at and beside Sb. In our tests it moved some heavy elements' by next to nothing, and Bi's in Bi₂Se₃ by over half.", "The gradients are those of the magnetic state, whose order, uneven filling of the orbitals or slight distortion can give a site a gradient or an asymmetry that the structure's symmetry forbids.", "Where the asymmetry is near 1, the signs and Vzz's axis say little."], "caution": "Some of these results are doubtful; see the notes after them.", "structure": {"cell": {"a": 11.15, "b": 8.739, "c": 7.652}, "sites": [["Sc", "4c", 0.0056, 0.25, 0.026], ["Sc", "4c", 0.2306, 0.25, 0.324], ["Sc", "4c", 0.2874, 0.25, 0.8434], ["Sc", "8d", 0.0667, 0.0598, 0.6951], ["Sb", "4c", 0.477, 0.25, 0.0922], ["Sb", "8d", 0.1744, 0.5102, 0.0645]], "relaxed_in": "r²SCAN", "starting_structure": "a calculated one from the Materials Project"}, "values": {"sites": {"Sb1": {"isomer_shift_mm_per_s": 1.82, "quadrupole_coupling_mm_per_s": -2.77, "Vzz_1e21_V_per_m2": 6.31, "asymmetry": 0.46, "Vzz_axis": "at 81° to its shortest bond (to Sc)", "contact_hyperfine_field_T": null}, "Sb2": {"isomer_shift_mm_per_s": 1.79, "quadrupole_coupling_mm_per_s": 1.81, "Vzz_1e21_V_per_m2": 4.13, "asymmetry": 0.99, "contact_hyperfine_field_T": null}}, "mean_isomer_shift_mm_per_s": 1.8}, "ground_state": {"method": "r²SCAN", "program": "dft", "energy_above_hull_meV_per_atom": 0, "magnetic_order": "antiferromagnetic", "kind_of_order_is_decided_in_this_method": false}, "notes_on_the_results": {"notes": ["At Sb1 the calculation gives a contact hyperfine field of size 6.7 T.", "At Sb2 the asymmetry is so near 1 that the quadrupole coupling and Vzz have no sign.", "At Sb2 the calculation gives a contact hyperfine field of size 0.4 to 5.8 T.", "By Löwdin's projections, Sb1's valence shell holds 1.55 s and 4.12 p electrons, of which the p orbital along the axis of Vzz holds 1.35 electrons, and the two across it 1.39 each on average; Sb2's valence shell holds 1.57 s and 4.08 p electrons, of which the p orbital along the axis of Vzz holds 1.37 electrons, and the two across it 1.35 each on average. These counts move charge from anions to cations, so they compare only between sites with like neighbours, and to about 0.03 electron. In our tests an imbalance of under 0.2 electron followed the gradient poorly. In a few test crystals an s electron was worth about −19 mm/s of shift, and a p electron +1.", "The remaining notes are on the crystal's structure and ground state.", "Learned potentials relaxed some other structures of this formula and put them higher, and DFT didn't calculate them, so one may still be lower.", "The magnetic order is undecided, since the lowest states are too close to rank with confidence. DFT often gives a metal weak moments that the real one lacks, so this one's may not be real.", "Spin–orbit coupling takes the ground state's density of states at the Fermi level from 0.61 to 0.79 per eV per atom. So large a change may come from a sharp peak, and is then unreliable.", "The moments vanish in a run with spin–orbit coupling, so the magnetic order that is given may exist only without it."]}, "run_times": {"this_property": ["r²SCAN single point with electric field gradients (64 atoms, 105 k-points, spin-polarised): 6.5 min on 32 vCPUs (AMD EPYC).", "r²SCAN single point with electric field gradients (64 atoms, 36 k-points, spin-polarised): 6.8 min on 16 vCPUs (AMD EPYC).", "r²SCAN single point (64 atoms, 72 k-points, spin-polarised): 36 min on 16 vCPUs (AMD EPYC).", "Together these used 15 vCPU-hours."]}}